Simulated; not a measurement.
{"formula": "KSb5S8", "space_group": "Pc", "property": "relaxed structure and ground state", "method": {"name": "PBEsol", "program": "dft", "in_general": "The crystal is relaxed with density functional theory in a plane-wave PAW code, using PBEsol, a GGA functional, with spin. DFT starts from a learned potential's guess (PET-MAD or PET-OMat) where that lies near the starting structure, and from the starting structure too where the guess goes far. A few collinear magnetic orders are tried wherever a moment survives, and the relaxation keeps the starting symmetry unless such an order lowers it. All this is at 0 K, for perfectly ordered crystals, without zero-point energy, spin–orbit coupling, a Hubbard U or long-range dispersion forces."}, "structure": {"cell": {"a": 8.158, "b": 19.286, "c": 11.857, "beta": 131.5}, "sites": [["K", "2a", 0, 0.0495, 0], ["K", "2a", 0.076, 0.444, 0.264], ["Sb", "2a", 0.0688, 0.1347, 0.7357], ["Sb", "2a", 0.2592, 0.2631, 0.2518], ["Sb", "2a", 0.2797, 0.2268, 0.5518], ["Sb", "2a", 0.4496, 0.3668, 0.0554], ["Sb", "2a", 0.5004, 0.048, 0.4693], ["Sb", "2a", 0.5045, 0.4567, 0.7172], ["Sb", "2a", 0.6772, 0.1518, 0.2888], ["Sb", "2a", 0.679, 0.2116, 0.0009], ["Sb", "2a", 0.8734, 0.2852, 0.8065], ["Sb", "2a", 0.9142, 0.3517, 0.5319], ["S", "2a", 0.0447, 0.1577, 0.2184], ["S", "2a", 0.0621, 0.3999, 0.8496], ["S", "2a", 0.0831, 0.1113, 0.5374], ["S", "2a", 0.0953, 0.4607, 0.5445], ["S", "2a", 0.2588, 0.2767, 0.7343], ["S", "2a", 0.2947, 0.2254, 0.0727], ["S", "2a", 0.4379, 0.0843, 0.9595], ["S", "2a", 0.4787, 0.4005, 0.2677], ["S", "2a", 0.5119, 0.3438, 0.5957], ["S", "2a", 0.5174, 0.0354, 0.2726], ["S", "2a", 0.5528, 0.4909, 0.0506], ["S", "2a", 0.6375, 0.1952, 0.4681], ["S", "2a", 0.6588, 0.1661, 0.8001], ["S", "2a", 0.8625, 0.3224, 0.0048], ["S", "2a", 0.8873, 0.0197, 0.6906], ["S", "2a", 0.9063, 0.2916, 0.3427]], "relaxed_in": "PBEsol", "starting_structure": "a calculated one from the Materials Project", "before_relaxation": {"space_group": "Pc", "cell": {"a": 8.375, "b": 19.658, "c": 12.339, "beta": 131.91}, "sites": [["K", "2a", 0, 0.0506, 0], ["K", "2a", 0.0701, 0.4425, 0.2672], ["Sb", "2a", 0.0694, 0.1277, 0.739], ["Sb", "2a", 0.2727, 0.2591, 0.261], ["Sb", "2a", 0.2852, 0.2284, 0.5671], ["Sb", "2a", 0.4382, 0.3729, 0.059], ["Sb", "2a", 0.4984, 0.0451, 0.4709], ["Sb", "2a", 0.4991, 0.4591, 0.72], ["Sb", "2a", 0.6744, 0.1516, 0.2994], ["Sb", "2a", 0.695, 0.2163, 0.0095], ["Sb", "2a", 0.8708, 0.2893, 0.8156], ["Sb", "2a", 0.9265, 0.3507, 0.5367], ["S", "2a", 0.0456, 0.1606, 0.2173], ["S", "2a", 0.0553, 0.4003, 0.8542], ["S", "2a", 0.0817, 0.1117, 0.5479], ["S", "2a", 0.1004, 0.459, 0.5546], ["S", "2a", 0.2536, 0.2793, 0.734], ["S", "2a", 0.3062, 0.2233, 0.0896], ["S", "2a", 0.4256, 0.0807, 0.9591], ["S", "2a", 0.4696, 0.4059, 0.2628], ["S", "2a", 0.5157, 0.341, 0.6089], ["S", "2a", 0.5184, 0.037, 0.2827], ["S", "2a", 0.5389, 0.4934, 0.0532], ["S", "2a", 0.6364, 0.1969, 0.4676], ["S", "2a", 0.6543, 0.1684, 0.8114], ["S", "2a", 0.8676, 0.3228, 0.0107], ["S", "2a", 0.8795, 0.0176, 0.6876], ["S", "2a", 0.9205, 0.2935, 0.3573]]}}, "values": {"volume_Å3_per_atom": 24.95, "density_g_per_cm3": 4.3, "formation_energy_eV_per_atom": -0.42, "band_gap_eV": 1.34, "least_direct_gap_eV": 1.36, "magnetic_order": "none"}, "notes_on_the_results": {"notes": ["Relaxed KSb₅S₈: space group Pc, 56 atoms in the primitive cell, 24.95 Å³ per atom, 4.30 g/cm³", "Neighbours: K1 has 9 S (7 at 3.11 to 3.37 and 2 at 3.91 to 3.96 Å) and 1 Sb at 3.89 Å [1 more S at 4.33 Å]. K2 has 9 S at 3.20 to 3.65 Å. Sb1 and Sb10 have 5 S (3 at 2.47 to 2.61 and 2 at 2.93 to 3.24 Å) [1 more S at 3.54 to 3.56 Å]. Sb2 has 5 S (4 at 2.44 to 2.79 and 1 at 3.13 Å) [1 more S at 3.49 Å]. Sb3 has 6 S (5 at 2.47 to 2.77 and 1 at 3.32 Å) [SbS₅ square pyramid; 1 more S at 3.70 Å]. Sb4 has 5 S (3 at 2.45 to 2.55 and 2 at 3.07 to 3.28 Å) [SbS₃ trigonal pyramid; 1 more S at 3.48 Å]. Sb5 has 4 S (3 at 2.44 to 2.59 and 1 at 3.06 Å) [SbS₄, all to one side, with angles of 80 to 168°; 1 more S at 3.53 Å]. Sb6 has 4 S at 2.47 to 2.86 Å [SbS₄, all to one side, with angles of 80 to 161°]. Sb7 has 6 S at 2.50 to 3.26 Å [1 more S at 3.61 Å]. Sb8 and Sb9 have 5 S (3 at 2.44 to 2.59 and 2 at 2.86 to 2.99 Å) [more S from 3.50 Å]. S1 has 3 Sb (2 at 2.54 and 1 at 3.32 Å, the nearest two 93° apart) and 1 K at 3.15 Å. S2 has 3 Sb (1 at 2.48, 1 at 2.54 and 1 at 3.24 Å, the nearest two 100° apart) and 1 K at 3.20 Å. S3 and S14 have 3 Sb at 2.47 to 2.79 Å and 1 K at 3.14 to 3.30 Å. S4, S10, S11 and S15 have 2 Sb at 2.44 to 2.55 Å (98 to 116° apart) and 2 K at 3.19 to 3.37 Å. S5 has 4 Sb (2 at 2.47 to 2.61 and 2 at 2.99 to 3.15 Å, the nearest two 94° apart). S6 has 4 Sb (1 at 2.44 and 3 at 2.78 to 3.07 Å) and 1 K at 3.91 Å. S7 has 4 Sb (2 at 2.54 to 2.59 and 2 at 2.98 to 3.26 Å, the nearest two 119° apart) and 1 K at 3.96 Å. S8 has 4 Sb (1 at 2.45 and 3 at 2.86 to 3.13 Å) and 1 K at 3.36 Å. S9 has 3 Sb (1 at 2.54, 1 at 2.63 and 1 at 2.77 Å) and 1 K at 3.65 Å. S12 has 4 Sb at 2.50 to 3.06 Å. S13 has 3 Sb (1 at 2.44, 1 at 2.75 and 1 at 2.86 Å) and 1 K at 3.11 Å. S16 has 5 Sb (2 at 2.49 to 2.64 and 3 at 3.10 to 3.50 Å, the nearest two 93° apart) and 1 K at 3.62 Å. The shortest Sb–Sb distance is 3.52 Å and K–Sb 3.84 Å.", "DFT ends in this structure both from the starting structure and from a learned potential's guess.", "Formation energy: −0.420 eV per atom, from bcc K (space group Im-3m), rhombohedral Sb (space group R-3m) and orthorhombic S₈ (space group Fddd).", "Magnetism: no moments survive from a start with parallel spins.", "Band gap (PBEsol): 1.34 eV, indirect, from a point near k = (0.39, 0.42, 0.07) to a point near k = (0.18, 0.04, 0.14). At their nearest, the two edges' k-points lie 0.22 Å⁻¹ apart. The least direct gap is 1.36 eV, at a point near k = (0.22, 0.05, 0.13). Here k is in the reciprocal axes of the conventional cell."]}, "run_times": {"this_calculation": ["The learned potential PET-MAD, first guess at the structure, which DFT may not use (56 atoms): 15 s on 4 vCPUs (Intel Xeon).", "PBEsol single point, 3 runs (56 atoms): from 34 s to 37 s (both of those: 8 k-points, spin-polarised) on 16 vCPUs (AMD EPYC), summing to 1.8 min.", "PBEsol relaxation, 2 runs (56 atoms): 31 s (6 k-points, 7 steps) and 50 s (8 k-points, 11 steps) on 16 vCPUs (AMD EPYC).", "PBEsol single point with band energies, 3 runs (56 atoms, 8 k-points): from 62 s (bands at 32 k-points) to 2.0 min (bands at 54 k-points) on 16 vCPUs, summing to 4.5 min.", "Together these used 2.1 vCPU-hours."]}}